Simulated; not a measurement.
{"material": "amorphous SiO₂/largely crystalline HfO₂ with an oxide layer of 75% Ge and 25% Pa", "family": "dipole layers between amorphous silica and largely crystalline hafnia", "design": {"dopant": "Pa", "codopant": "Ge", "share": 75}, "added_cations_1e14_per_cm2": {"Ge": 5.44, "Pa": 1.81}, "method": "Learned potentials made this structure. NEP89 quenched the two films, and PET-MAD relaxed them, and then, with every mass set to 25 u, melted the middle of the stack at 5000 K, held it at 3200 K for 4.5 ps, cooled it to 1400 K in 9 ps and then to 100 K, and relaxed it. r²SCAN at 500 eV (PAW, Γ point, dipole correction) then relaxed it for up to 12 steps, towards 0.12 eV/Å. Atoms tagged 0 stayed where the potentials put them, and those tagged 2 moved as one body. The undoped stacks' and crystalline oxides' values were calculated beforehand in the DFT code, with the same PAW files. A threshold shift is the vacuum step of a blank, which is the same stack with a layer of HfO₂, less this stack's.", "check_against_measurements": "This method missed its check: for six elements, differences between mean shifts were 0.32 V off, where 0.25 was allowed and predicting no change gives 0.44. That supports a large change's direction, and not its size. The other quantities are unchecked. No measured shift was compared for Ge. No measured shift was compared for Pa.", "limits": "There is no silicon channel, gate metal or fixed charge, and the layer was put at the interface by hand. The potentials have no explicit long-range electrostatics. PET-MAD's energies favour large dipoles more than r²SCAN's do, so it probably exaggerates differences between layers. The slab's free faces can set its gap. The melt's height is fixed by an assumed volume for each oxide, which the added thickness mostly repeats.", "note": "This is one small glass. Its step scatters from glass to glass by 0.6 to 1.2 V, depending on the layer, so only the mean of many is a prediction. A state's shares are as the DFT code divides it among the atoms, and another division would give other shares.", "zero_of_the_shifts": "The blank only adds HfO₂ to HfO₂, which should shift nothing, yet its vacuum step lies 0.26 ± 0.05 V from that of the stack with no layer, for an unknown cause. So the zero of these shifts is unsure by about that much, and those from the blank were mostly more negative than the measured ones. This layer's mean shift is negative from the blank and positive from the stack with no layer, so the calculation doesn't show which way it moves a threshold.", "threshold_shift_of_all_cells_V": {"mean": -0.126, "standard_error": 0.066, "cells": 125, "mean_from_the_stack_with_no_layer": 0.135}, "r2SCAN": {"vacuum_step_hafnia_less_silica_eV": -2.431, "slab_gap_eV": 2.583, "highest_filled_state_shares": {"O": 0.96, "Si": 0.03, "Hf": 0.0, "Ge": 0.0, "Pa": 0.0}, "lowest_empty_state_shares": {"O": 0.1, "Si": 0.0, "Hf": 0.01, "Ge": 0.0, "Pa": 0.89}, "threshold_shift_V": 1.328, "largest_force_left_eV_per_angstrom": 0.11, "dopants": {"Ge": {"effective_coordination_number": 3.96, "oxygen_bond_angstrom": 1.754, "share_of_its_oxygens_on_Si": 0.09, "share_of_its_oxygens_on_Hf": 0.64}, "Pa": {"effective_coordination_number": 5.71, "oxygen_bond_angstrom": 2.228, "share_of_its_oxygens_on_Si": 0.09, "share_of_its_oxygens_on_Hf": 0.55}}, "Si_O_Si_bridges": 44, "oxygens_on_one_Si": 8, "O_O_bonds": 0}, "structure_from_the_learned_potentials": {"cell_angstrom": [10.5, 10.5, 29.0], "elements": "O Si O Si O O Si Si O Si O Si O O O O Si O O O O Si Si O O O Si O O O O O Si O O O O Si O O O O Si O O Si Si Si O O O Si O O Si O O O O O O Si Si O O O O O Si Si Si Si O O O O O Hf O Hf O Hf O O O O Hf O O O Hf O O O Hf Hf O O O O O Hf O O O Hf O O O O O Hf Hf Hf Hf Hf Hf O O Hf O O O O Hf Hf O Hf O O Hf O Hf O O O O Hf Hf Hf O O O O Ge O O Ge O O O O O Ge O Ge O O O Pa O O O Ge O Ge O O Pa", "tags": "1100011110000011101010000110011010101000100101000000110010011111111111001212111211112212122112111112212212221221121221222122121222221111221212111111111111111111111111111", "positions_angstrom": [[6.445, 6.331, 15.9], [6.787, 2.267, 11.034], [5.775, 4.204, 5.368], [0.482, 7.724, 6.012], [7.397, 4.171, 7.378], [3.002, 3.728, 9.763], [5.503, 10.288, 10.527], [4.308, 7.821, 11.528], [6.2, 3.378, 12.039], [7.151, 4.893, 5.932], [1.87, 5.605, 8.247], [2.647, 4.184, 8.258], [4.549, 8.046, 6.27], [10.038, 4.964, 7.243], [6.878, 2.669, 9.466], [7.175, 5.435, 10.538], [6.325, 6.535, 9.688], [0.224, 9.252, 5.467], [7.471, 7.694, 9.553], [6.677, 8.81, 7.382], [5.647, 1.154, 11.303], [1.114, 0.074, 5.92], [10.056, 5.0, 5.612], [2.691, 8.866, 8.173], [0.391, 0.531, 7.288], [1.001, 6.321, 12.181], [2.408, 3.55, 11.264], [0.072, 7.45, 7.587], [1.223, 1.496, 5.139], [10.267, 5.975, 9.778], [0.241, 0.951, 12.09], [8.544, 4.627, 5.108], [2.872, 9.441, 9.642], [0.797, 4.043, 5.132], [0.906, 2.634, 16.461], [3.434, 2.932, 5.423], [6.838, 10.208, 9.621], [5.918, 7.465, 6.901], [4.088, 4.281, 7.522], [10.306, 6.548, 5.13], [3.837, 7.381, 13.014], [8.363, 1.619, 7.473], [0.286, 5.98, 8.268], [0.819, 3.917, 11.097], [2.669, 10.062, 5.973], [7.765, 5.815, 12.037], [9.507, 0.617, 8.096], [7.537, 9.067, 8.728], [5.611, 6.534, 8.193], [2.092, 7.518, 5.96], [8.942, 9.605, 8.2], [4.738, 3.371, 6.326], [8.249, 1.764, 11.521], [9.821, 1.118, 9.594], [7.131, 2.637, 7.863], [1.788, 3.089, 7.385], [9.033, 9.679, 11.27], [5.706, 2.26, 7.096], [6.842, 6.506, 5.964], [7.153, 5.178, 13.394], [4.253, 10.28, 9.53], [9.452, 0.764, 11.124], [6.585, 3.668, 13.588], [5.079, 6.689, 10.708], [3.033, 4.526, 12.39], [3.007, 8.185, 10.647], [5.311, 9.101, 11.611], [1.757, 10.42, 10.257], [1.805, 0.607, 11.759], [0.108, 5.36, 11.246], [1.808, 2.898, 5.748], [3.081, 8.616, 6.608], [3.946, 0.571, 18.092], [2.038, 9.089, 23.888], [2.59, 2.016, 11.698], [5.538, 9.087, 23.884], [7.683, 9.125, 16.154], [0.268, 6.39, 19.604], [9.166, 0.288, 20.113], [3.788, 2.69, 23.45], [7.622, 7.42, 12.262], [3.807, 1.802, 19.739], [5.45, 5.404, 20.286], [2.068, 0.394, 20.258], [3.791, 4.159, 22.06], [7.29, 4.158, 22.069], [7.159, 6.52, 19.822], [2.046, 6.646, 23.833], [9.016, 5.643, 20.29], [0.287, 4.162, 22.072], [7.287, 2.685, 23.455], [0.6, 0.243, 17.958], [5.598, 7.87, 20.012], [9.037, 6.645, 23.84], [3.856, 6.535, 19.679], [5.153, 9.384, 18.821], [5.404, 0.322, 20.321], [9.641, 8.249, 13.792], [2.072, 5.611, 20.252], [2.041, 3.838, 23.88], [7.292, 1.433, 21.869], [2.398, 6.049, 13.496], [3.796, 6.688, 21.874], [0.28, 1.436, 21.874], [2.56, 10.122, 12.773], [5.54, 5.277, 22.357], [0.285, 9.408, 22.075], [7.291, 6.686, 21.878], [5.277, 8.902, 14.734], [3.786, 9.407, 22.068], [9.036, 3.837, 23.888], [7.496, 0.754, 15.16], [0.448, 1.382, 19.727], [3.789, 7.939, 23.461], [1.698, 8.658, 17.911], [0.288, 7.941, 23.468], [9.038, 5.278, 22.364], [7.903, 3.559, 16.593], [5.539, 1.394, 23.82], [7.288, 7.938, 23.464], [3.787, 1.433, 21.869], [5.288, 8.194, 17.33], [7.29, 9.405, 22.07], [5.539, 6.643, 23.834], [3.349, 9.367, 14.472], [0.286, 2.69, 23.458], [2.023, 2.778, 19.212], [5.539, 0.021, 22.351], [0.29, 6.688, 21.883], [9.036, 9.089, 23.892], [2.036, 0.025, 22.357], [5.535, 3.836, 23.881], [8.889, 9.333, 17.946], [9.066, 0.787, 16.453], [1.669, 6.62, 17.963], [2.23, 5.142, 15.375], [2.036, 1.398, 23.825], [9.036, 0.025, 22.358], [7.225, 1.419, 19.725], [2.041, 5.278, 22.358], [5.627, 2.602, 19.291], [9.034, 1.395, 23.831], [8.018, 7.751, 18.56], [7.273, 5.015, 18.451], [6.265, 8.09, 15.911], [0.023, 8.315, 19.188], [7.576, 10.125, 13.56], [8.74, 4.034, 18.058], [4.059, 5.387, 17.922], [9.235, 5.18, 12.03], [3.265, 8.46, 19.201], [10.288, 4.889, 18.08], [3.525, 0.811, 15.052], [0.31, 1.018, 16.331], [7.486, 2.44, 14.138], [8.425, 8.889, 12.708], [0.721, 0.026, 14.936], [7.098, 10.361, 18.499], [1.736, 7.891, 14.438], [5.872, 4.474, 16.724], [3.87, 3.011, 16.947], [2.723, 9.154, 16.383], [10.379, 8.524, 16.614], [0.309, 8.769, 14.93], [5.437, 3.878, 14.756], [4.262, 1.347, 16.476], [5.989, 1.301, 16.321], [8.917, 2.635, 19.136], [2.076, 4.367, 17.241]]}, "structure_after_r2SCAN": {"cell_angstrom": [10.5, 10.5, 29.0], "elements": "O Si O Si O O Si Si O Si O Si O O O O Si O O O O Si Si O O O Si O O O O O Si O O O O Si O O O O Si O O Si Si Si O O O Si O O Si O O O O O O Si Si O O O O O Si Si Si Si O O O O O Hf O Hf O Hf O O O O Hf O O O Hf O O O Hf Hf O O O O O Hf O O O Hf O O O O O Hf Hf Hf Hf Hf Hf O O Hf O O O O Hf Hf O Hf O O Hf O Hf O O O O Hf Hf Hf O O O O Ge O O Ge O O O O O Ge O Ge O O O Pa O O O Ge O Ge O O Pa", "tags": "1100011110000011101010000110011010101000100101000000110010011111111111001212111211112212122112111112212212221221121221222122121222221111221212111111111111111111111111111", "positions_angstrom": [[6.264, 6.433, 15.994], [6.775, 2.324, 11.038], [5.775, 4.204, 5.368], [0.482, 7.724, 6.012], [7.397, 4.171, 7.378], [2.991, 3.783, 9.783], [5.496, 10.338, 10.512], [4.296, 7.884, 11.516], [6.182, 3.43, 12.058], [7.151, 4.893, 5.932], [1.87, 5.605, 8.247], [2.647, 4.184, 8.258], [4.549, 8.046, 6.27], [10.038, 4.964, 7.243], [6.87, 2.699, 9.466], [7.148, 5.467, 10.565], [6.311, 6.557, 9.688], [0.224, 9.252, 5.467], [7.475, 7.698, 9.555], [6.677, 8.81, 7.382], [5.647, 1.201, 11.3], [1.114, 0.074, 5.92], [10.056, 5.0, 5.612], [2.691, 8.866, 8.173], [0.391, 0.531, 7.288], [0.98, 6.413, 12.148], [2.388, 3.615, 11.278], [0.072, 7.45, 7.587], [1.223, 1.496, 5.139], [10.238, 5.991, 9.769], [0.223, 1.017, 12.068], [8.544, 4.627, 5.108], [2.858, 9.494, 9.622], [0.797, 4.043, 5.132], [0.792, 2.81, 16.455], [3.434, 2.932, 5.423], [6.826, 10.215, 9.608], [5.918, 7.465, 6.901], [4.088, 4.281, 7.522], [10.306, 6.548, 5.13], [3.821, 7.436, 13.003], [8.363, 1.619, 7.473], [0.286, 5.98, 8.268], [0.8, 3.98, 11.133], [2.669, 10.062, 5.973], [7.748, 5.891, 12.044], [9.507, 0.617, 8.096], [7.537, 9.067, 8.728], [5.611, 6.534, 8.193], [2.092, 7.518, 5.96], [8.942, 9.605, 8.2], [4.738, 3.371, 6.326], [8.241, 1.832, 11.526], [9.807, 1.156, 9.583], [7.131, 2.637, 7.863], [1.788, 3.089, 7.385], [9.014, 9.741, 11.259], [5.706, 2.26, 7.096], [6.842, 6.506, 5.964], [7.133, 5.265, 13.407], [4.239, 10.334, 9.525], [9.432, 0.824, 11.11], [6.575, 3.757, 13.596], [5.065, 6.749, 10.7], [2.992, 4.591, 12.428], [2.99, 8.256, 10.653], [5.294, 9.163, 11.611], [1.742, 10.489, 10.218], [1.779, 0.678, 11.715], [0.082, 5.421, 11.246], [1.808, 2.898, 5.748], [3.081, 8.616, 6.608], [3.85, 0.773, 18.049], [1.991, 9.38, 23.84], [2.574, 2.08, 11.697], [5.491, 9.378, 23.836], [7.611, 9.229, 16.114], [0.22, 6.649, 19.57], [9.111, 0.565, 20.104], [3.742, 2.98, 23.402], [7.586, 7.494, 12.263], [3.764, 2.049, 19.655], [5.392, 5.636, 20.235], [2.028, 0.684, 20.207], [3.744, 4.45, 22.011], [7.243, 4.448, 22.02], [7.11, 6.728, 19.775], [2.0, 6.937, 23.785], [8.975, 5.886, 20.253], [0.241, 4.452, 22.024], [7.241, 2.976, 23.407], [0.538, 0.444, 17.918], [5.547, 8.086, 19.959], [8.991, 6.936, 23.792], [3.795, 6.758, 19.612], [5.106, 9.611, 18.804], [5.353, 0.615, 20.261], [9.586, 8.348, 13.788], [2.021, 5.854, 20.215], [1.995, 4.128, 23.832], [7.245, 1.723, 21.821], [2.357, 6.153, 13.465], [3.75, 6.978, 21.826], [0.234, 1.726, 21.826], [2.526, 10.191, 12.731], [5.494, 5.567, 22.308], [0.239, 9.698, 22.026], [7.244, 6.976, 21.83], [5.239, 9.002, 14.675], [3.74, 9.698, 22.02], [8.989, 4.127, 23.84], [7.41, 0.837, 15.12], [0.38, 1.625, 19.667], [3.743, 8.229, 23.413], [1.652, 8.898, 17.88], [0.241, 8.231, 23.42], [8.991, 5.568, 22.316], [7.832, 3.722, 16.597], [5.493, 1.684, 23.772], [7.242, 8.228, 23.416], [3.74, 1.723, 21.82], [5.21, 8.473, 17.289], [7.244, 9.695, 22.022], [5.493, 6.934, 23.786], [3.311, 9.476, 14.415], [0.24, 2.98, 23.41], [1.971, 3.039, 19.114], [5.492, 0.312, 22.303], [0.243, 6.979, 21.834], [8.989, 9.379, 23.844], [1.99, 0.315, 22.309], [5.489, 4.126, 23.833], [8.83, 9.493, 17.852], [8.974, 0.916, 16.427], [1.629, 6.848, 17.949], [2.127, 5.289, 15.37], [1.99, 1.688, 23.777], [8.99, 0.315, 22.31], [7.198, 1.636, 19.655], [1.994, 5.568, 22.31], [5.6, 2.825, 19.083], [8.988, 1.685, 23.783], [7.958, 7.924, 18.493], [7.248, 5.191, 18.449], [6.182, 8.2, 15.89], [-0.044, 8.554, 19.153], [7.531, 10.221, 13.522], [8.703, 4.253, 18.019], [3.991, 5.516, 17.904], [9.219, 5.263, 12.055], [3.216, 8.686, 19.169], [10.246, 5.11, 18.04], [3.453, 0.935, 14.984], [0.216, 1.187, 16.276], [7.487, 2.536, 14.144], [8.378, 8.972, 12.688], [0.624, 0.195, 14.885], [7.068, 10.554, 18.478], [1.695, 8.034, 14.386], [5.784, 4.531, 16.776], [3.761, 3.174, 16.857], [2.644, 9.324, 16.322], [10.34, 8.695, 16.572], [0.269, 8.921, 14.883], [5.45, 3.974, 14.786], [4.171, 1.5, 16.406], [5.898, 1.451, 16.262], [8.906, 2.86, 19.095], [1.966, 4.556, 17.224]]}, "run_times": ["melt and quench of 2 cells with the learned potential PET-MAD, 64 runs (169 atoms): 3,075 to 6,263 s each on 4 vCPUs (AMD EPYC, Intel Xeon).", "r²SCAN relaxation, 128 runs (169 atoms): 196 to 2,552 s each on 16 vCPUs (AMD EPYC, Intel Xeon).", "HSE06 single point, 4 runs (169 atoms): 433 to 587 s each on 16 vCPUs (AMD EPYC)."]}